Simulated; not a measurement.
{"formula": "Zr4CuInN2", "space_group": "P-6m2", "property": "optical response and colour of a metal", "method": {"name": "r²SCAN", "program": "dft", "known_error": "In our tests on 21 metals, its reflectance near 633 nm missed the measured one by 4 percentage points in the median, but by 19 to 28 in copper, TiN and AuAl₂, and in an earlier test by 38 in VN."}, "notes": ["The spectrum is that of independent particles, without local fields or spin–orbit coupling. The free electrons' damping isn't calculated, but taken as 0.1 eV. The transitions between bands are smeared by 0.1 eV, and their lifetimes, which would smooth peaks and dips, are left out.", "A reflectance is a flat surface's at normal incidence, and the colour is that of its mirror reflection in daylight. They and ε are means over polarisations. The film is free-standing and has that mean ε, and the sunlight is AM1.5G. The sphere is far smaller than the wavelength, and a value for a range is a mean over photon energy. The dip is the lowest clear local minimum from 390 to 750 nm, and its place is only rough.", "The lowest plasmon is taken as the first energy at which ε₁ rises through zero with an ε₂ under 2, or under 5 if that zero is sharp. The strongest peak of energy loss can lie far higher. Over 8 eV ε₁ often grazes zero, so the plasmon can be many eV wide, and another zero could have counted. Its energy hasn't been tested against measurement."], "structure": {"cell": {"a": 3.285, "c": 14.126}, "sites": [["Zr", "2g", 0, 0, 0.3245], ["Zr", "2h", "1/3", "2/3", 0.1468], ["Cu", "1a", 0, 0, 0], ["In", "1d", "1/3", "2/3", 0.5], ["N", "2i", "2/3", "1/3", 0.2357]], "relaxed_in": "r²SCAN", "starting_structure": "a calculated one from the Open Quantum Materials Database"}, "values": {"unscreened_plasma_energy_of_free_electrons_eV": 3.25, "least_unscreened_plasma_energy_over_polarisations_eV": 2.05, "polarisation_of_plasmon_and_onset": "across c", "lowest_plasmon_eV": 14.67, "interband_onset_eV": null, "reflectance_percent": {"450 nm": 49, "550 nm": 47, "633 nm": 51, "650 nm": 52}, "permittivity_at_633_nm": {"ε1": 0.06, "ε2": 17}, "dip_in_reflectance": {"wavelength_nm": 560, "reflectance_percent": 47}, "interband_ε2": {"0.5 eV": 28, "0.75 eV": 29, "1 eV": 37, "1.25 eV": 41, "1.5 eV": 29, "2 eV": 16, "3 eV": 14, "5 eV": 8.3}, "colour_CIELAB": {"L*": 75, "a*": 1, "b*": -1, "C*": 1}, "sunlight_absorbed_by_an_opaque_piece_percent": 44, "daylight_through_a_10_nm_film_percent": 27, "width_of_hyperbolic_range_eV": 0.0, "absorption_of_a_small_sphere_in_water_um2_per_um3": {"400 to 700 nm": 16, "700 to 1350 nm": 4.6}, "mean_interband_ε2_from_800_to_2500_nm": 34}, "ground_state": {"method": "r²SCAN", "program": "dft", "energy_above_hull_meV_per_atom": 105, "magnetic_order": "none"}, "notes_on_the_results": {"notes": ["The free electrons' plasma energy is 3.25 eV (3.7 across c and 2.0 along c). The plasmon is given for light polarised across c, where the crystal conducts best. That polarisation's ε₁ first rises through zero at 0.62 eV, but with an ε₂ of 28 that is too damped to count as a plasmon. The lowest zero that is sharp, or has little loss, is the plasmon at 14.67 eV.", "Up to 8 eV, the mean ε₂ of the transitions between bands has local peaks of 43 at 1.2 eV and 9.0 at 5.1 eV. For light polarised across c, the ε₂ of the transitions between bands is already over 1 at 0.3 eV, the lowest energy that is looked at, so no onset is given. A clear window, in which it stays under 1 just above the plasmon, is looked for only where the plasmon lies under 5 eV.", "At 633 nm, by axis, ε is −2.3 + 17i across c and 4.8 + 17i along c. Depending on the polarisation, it reflects 54% across c and 47% along c, a contrast of 6 points by the unrounded values.", "Between 0.5 and 5 eV, a small sphere of it in water absorbs with its most prominent peak at 4.68 eV, where its cross-section for each volume is 54 μm² per μm³ and ε is −0.16 + 7.2i for the polarisation that absorbs most. The sphere's plasmon needs ε₁ near −3.5 and a small ε₂.", "From 2.49 eV to 3.67 eV, ε₁ is negative for one polarisation and positive for another, and that is the widest of several such stretches. But to count as hyperbolic it has to be larger in size than ε₂ in both, and no such range is 0.05 eV wide. Within that stretch it comes nearest at 3.20 eV, where ε is −3.2 + 13i across c and 2.3 + 12i along c."]}, "run_times": {"this_property": ["r²SCAN single point with independent-particle optics (8 atoms, 507 k-points, 106 bands, k·p interpolation between the k-points): 98 s on 4 vCPUs (Intel Xeon)."]}}